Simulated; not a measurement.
{"formula": "Ba4BiBr3", "space_group": "Cmmm", "property": "orbital make-up of the electronic states", "method": {"name": "r²SCAN+rVV10, with Löwdin's projections of the states", "program": "our DFT code", "known_error": "In our tests on 61 crystals, our DFT code and VASP agreed within 0.05 eV on a centre and 1 point on a share nine times in ten, but another choice of orbitals often changes a share by 10 to 60% of itself, and typically moves a centre by 0.1 eV, or by 0.3 for an early metal's d and 0.7 for a metal's p."}, "notes": ["Our DFT code projects the states on free atoms' orbitals, made orthogonal by Löwdin's method, and our own script averages over energy, so counts and shares are approximate.", "A shell's centre is the mean energy of the middle 80% of its filled states, over all its element's atoms, and its marks are the means around their 10% and 90% points. Its count includes its share of the bonds, so a formally empty shell has one too.", "Energies are from the Fermi level, and states are counted down to −17 eV. A shell may have gaps between its marks, so its centre is a mean and needn't be a level. Weight in a distant band can pull a mark far out, and the centre too.", "Densities of states are of both spins, and are converged to about 5%, except beside narrow peaks and in dips. Those at the Fermi level are averaged over about 0.1 eV, so beside a steep edge they take in its tail.", "The rest of the states lies in shells that aren't named, such as most elements' outer s, or in no orbital, as between the atoms. Most metals' empty p shells aren't projected on, so their neighbours' counts and shares take in part of that weight.", "The empty d shell of Ba is projected on for the shares, and not for the counts.", "The d shell of Ba is wide enough to take in part of the neighbours' states, so its weight at the Fermi level can be too high.", "These states are calculated without spin–orbit coupling, which would split Ba 5p, Bi 6p and Br 4p."], "values": {"filled_shells": {"Ba 5p": {"electrons_per_atom": 5.9, "centre_eV": -15.06, "lower_mark_eV": -15.3, "upper_mark_eV": -14.8}, "Bi 6s": {"electrons_per_atom": 1.8, "centre_eV": -10.57, "lower_mark_eV": -11.6, "upper_mark_eV": -10.5}, "Bi 6p": {"electrons_per_atom": 4.9, "centre_eV": -2.13, "lower_mark_eV": -2.9, "upper_mark_eV": -1.8}, "Br 4p": {"electrons_per_atom": 5.7, "centre_eV": -6.21, "lower_mark_eV": -6.6, "upper_mark_eV": -6.0}}, "states_at_the_fermi_level_per_eV_per_atom": 0.49, "mean_states_per_eV_per_atom_in_ranges_from_the_fermi_level": {"−1.5 to 0 eV": 0.17, "−0.3 to 0 eV": 0.44, "0 to 0.3 eV": 0.59, "0 to 1.5 eV": 0.79}, "shares_at_the_fermi_level_percent": {"Ba 5d": 79, "Br 4p": 3, "Bi 6p": 2, "the rest": 16}, "states_at_the_fermi_level_per_eV_per_atom_of_its_element": {"Ba 5d": 0.78, "Bi 6s": 0.017, "Bi 6p": 0.081, "Br 4p": 0.035}}, "structure": {"cell": {"a": 9.346, "b": 13.469, "c": 4.888}, "sites": [["Ba", "4g", 0.248, 0, 0], ["Ba", "4j", 0, 0.2489, 0.5], ["Bi", "2c", 0.5, 0, 0.5], ["Br", "2d", 0, 0, 0.5], ["Br", "4e", 0.25, 0.25, 0]], "relaxed_in": "r²SCAN+rVV10", "starting_structure": "a calculated one from the Alexandria database"}, "ground_state": {"method": "r²SCAN+rVV10", "program": "our DFT code", "energy_above_hull_meV_per_atom": 47, "magnetic_order": "none"}, "notes_on_the_results": {"notes": ["Within 1.5 eV of the Fermi level the density of states, per eV and atom and averaged over about 0.1 eV, is highest (1.24) at the upper end of that range. Unaveraged, it is under 0.002, as in a gap or a very light band, from about −1.42 to −0.92 eV."]}, "run_times": {"this_property": ["Our DFT code, r²SCAN+rVV10 single point with density of states, 2 runs (8 atoms, 175 k-points, 1,134-point k-mesh for the density of states): 19 to 21 s each on 16 vCPUs (AMD EPYC).", "Of these, the runs added for the analysis of the shells (methods run: r²SCAN+rVV10) used 5.6 vCPU-minutes.", "Of these, the runs added for the analysis of the Fermi level (methods run: r²SCAN+rVV10) used 5.1 vCPU-minutes.", "A calculation may also rest on runs that weren't added for it."]}}